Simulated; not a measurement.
{"material": "amorphous Sn₇₁Zr₂₉ oxide", "nominal_atomic_percent": {"O": 66.67, "Sn": 23.67, "Zr": 9.67}, "how_its_cells_were_made": "The learned potential PET-MAD-S 1.6 cooled 6 melts of about 102 atoms (starting temperature 3700 to 4300 K) at 81 to 280 K/ps, with its pressure corrected to DFT's, to 45% of their starting temperature, and then to 300 K in a few ps. VASP, in r²SCAN+rVV10 without spin, then relaxed each glass's atoms and volume at 0 K. Springs kept the hot anions from pairing. So fast a quench leaves more disorder than a real glass has, and the composition may really crystallise or unmix.", "cell": "Number 3 of 6. One cell's values scatter about the glass's.", "atoms_in_the_cell": {"O": 66, "Sn": 24, "Zr": 9}, "structure": {"method": "A learned potential's quench, last relaxed in r²SCAN+rVV10 by our DFT code.", "cubic_cell_side_angstrom": 10.891, "positions_angstrom": {"O": [[10.37, 0.29, 7.29], [8.66, 8.98, 8.7], [4.26, 2.22, 1.06], [7.39, 10.8, 10.28], [3.82, 7.03, 7.21], [10.19, 10.08, 1.31], [8.85, 2.39, 6.21], [8.25, 5.44, 1.4], [0.01, 1.1, 4.35], [1.66, 3.57, 10.57], [10.46, 3.49, 7.75], [6.8, 6.4, 7.67], [9.71, 3.85, 3.86], [1.67, 10.6, 2.69], [4.99, 10.54, 9.99], [0.8, 6.71, 8.11], [7.59, 3.35, 8.63], [4.63, 10.83, 7.48], [10.53, 1.79, 1.87], [3.71, 2.59, 6.18], [1.01, 3.11, 5.47], [7.68, 0.46, 7.59], [10.6, 7.14, 2.57], [8.51, 6.87, 4.06], [4.68, 4.45, 2.88], [2.12, 8.16, 0.72], [1.51, 7.97, 5.64], [2.31, 10.84, 5.58], [4.29, 2.02, 9.36], [10.82, 9.27, 4.11], [3.38, 10.28, 0.91], [4.97, 4.44, 8.0], [3.58, 6.95, 9.96], [7.93, 9.13, 2.65], [8.42, 5.19, 6.26], [6.47, 5.8, 10.13], [1.27, 4.56, 2.35], [2.02, 1.53, 7.92], [6.12, 10.8, 4.85], [0.73, 6.2, 10.72], [5.13, 8.07, 1.83], [9.86, 0.91, 9.88], [3.32, 5.38, 4.88], [5.75, 7.7, 4.28], [8.51, 8.07, 0.19], [8.72, 10.54, 5.04], [9.25, 7.89, 6.27], [7.1, 2.79, 0.35], [4.43, 1.83, 3.94], [5.65, 0.14, 1.95], [0.29, 5.73, 5.5], [3.33, 5.8, 1.4], [2.54, 7.5, 3.24], [2.1, 4.65, 7.97], [6.24, 2.66, 5.74], [1.68, 0.76, 10.6], [2.24, 2.29, 2.58], [6.92, 8.91, 6.77], [5.95, 5.25, 5.41], [8.13, 1.24, 3.14], [9.85, 3.49, 10.24], [5.94, 8.25, 9.41], [3.97, 10.01, 3.88], [0.26, 9.2, 10.03], [2.86, 9.29, 9.25], [9.15, 5.7, 9.36]], "Sn": [[6.83, 4.25, 7.0], [4.65, 3.74, 4.75], [7.6, 1.34, 5.02], [6.02, 9.47, 3.22], [3.37, 3.17, 8.05], [3.2, 0.34, 9.12], [0.26, 2.13, 0.06], [1.29, 10.0, 0.8], [6.3, 10.06, 8.42], [10.01, 4.1, 5.78], [9.23, 9.92, 10.44], [1.99, 9.3, 4.21], [0.46, 2.91, 3.37], [7.97, 4.43, 10.6], [3.61, 0.75, 2.41], [7.84, 7.19, 9.35], [4.98, 6.38, 8.67], [8.6, 7.24, 2.06], [10.43, 7.39, 4.72], [0.86, 1.22, 6.2], [1.4, 6.47, 1.73], [3.05, 3.8, 1.47], [1.59, 7.75, 9.57], [8.91, 9.77, 6.82]], "Zr": [[7.21, 7.07, 5.68], [5.96, 1.26, 0.25], [4.31, 6.48, 3.23], [4.33, 8.68, 0.07], [9.68, 10.89, 3.15], [2.22, 6.22, 6.43], [0.31, 4.88, 9.2], [4.32, 0.56, 5.57], [9.09, 2.01, 8.3]]}}, "density": {"method": "The volume that VASP's r²SCAN+rVV10 gave after the learned potential's quench.", "known_error": "It was 4% from the measured density (root mean square) in 45 oxide glasses and dense films.", "g_per_cm3": 6.07}, "thermal_conductivity": {"method": "Calculated by the harmonic theory of Allen and Feldman, in r²SCAN+rVV10 without spin, by our plane-wave PAW DFT code. That relaxed the cell's atoms again at its volume, to 0.003 eV/Å, and found its force constants by perturbation theory, at 500 eV and Γ. They were interpolated to 4×4×4 wavevectors, with the long-ranged forces of the Born charges. A mode's diffusivity sums its couplings to the others by the heat flux, and we gave that sum's delta function a Gaussian's standard deviation of 1.1 meV, which is four spacings of the lower half of the modes. The modes have Bose–Einstein statistics, and the structure is frozen at every temperature. Anharmonicity, the long free paths of sound waves, any electrons' heat and a film's interfaces are left out.", "known_error": "It usually reads low, and it failed its check on films. For about 55 bulk oxide glasses at room temperature, it gave a median 0.8 of the measured value, and 0.65 to 1.1 for eight in ten. About a quarter of those were measured as diffusivities, which we multiplied by our own heat capacities. For 19 oxide and nitride films the median was 0.8 too, but that range was 0.5 to 1.6, and it predicted the changes between one laboratory's films no better than assuming none. In–Zn and In–Ga–Zn oxides read 0.45 to 0.75, and no oxide of Hf or Zr could be checked. Other temperatures are nearly unchecked, and the cold values can be much lower still, as Si₃N₄'s was at 100 K.", "at_300_k_w_per_m_k": 0.856, "along_x_y_and_z_at_300_k_w_per_m_k": [0.817, 0.943, 0.807], "by_temperature_w_per_m_k": {"100 K": 0.437, "150 K": 0.598, "200 K": 0.714, "250 K": 0.797, "300 K": 0.856, "400 K": 0.929, "500 K": 0.97, "600 K": 0.994}}, "dielectric_response": {"method": "Perturbation theory in r²SCAN+rVV10 by our DFT code, on a shifted 2×2×2 mesh, with the ions' part from the harmonic modes at Γ. One soft mode can dominate that part in a cell.", "known_error": "These weren't themselves checked against measurements. In 356 oxide cells both constants were a median 2% above those of a method in VASP, whose static constant erred by about 25% against measured oxides. That one was 1.6 to 1.8 times too high for five of nine films with much La or Zr, and only 0.4 to 0.6 of the four highest measured constants, those of Nb₂O₅, SrTa₂O₆, LaLuO₃ and a bismuth borate.", "electronic_dielectric_constant": 4.21, "static_dielectric_constant": 14.7, "mean_born_charges_e": {"O": -2.2, "Sn": 4.14, "Zr": 5.06}}, "notes_on_the_results": {"remarks": ["1 of the 6 melts showed Bragg peaks at first, and ended amorphous only when cooled again, faster."]}, "run_times": ["r²SCAN+rVV10 relaxation, perturbation theory with a field and Allen–Feldman sums in our DFT code (99 atoms): 683 s on 16 vCPUs (AMD EPYC)."]}